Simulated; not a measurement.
{"formula": "RbAlVF6", "space_group": "Imma", "property": "magnetic ground state among collinear orders", "method": {"name": "r²SCAN+U (U = 1 eV on V)", "program": "dft", "known_error": "On oxides and halides with a U in our tests, it told rightly whether a magnet has a net moment or is an antiferromagnet in 158 of 184, missed measured ordered moments by 0.3 μB on average, and gave an order to 10 of 11 that really have none. Its competing phases and elements may have used any of our builds. Put on one zero, their energies agreed within 0.13 meV per atom in nine of ten, but about one magnetic run in fifty ended in another state."}, "notes": ["The moments are spins alone, and a site's is that within a sphere whose radius is about 0.4 of its atom's shortest bond.", "In our tests on five chlorides and bromides, the gap in r²SCAN with a U was up to 1.5 eV too narrow. We have tested no fluoride, whose gap may be several eV too narrow."], "caution": "Some of these results are doubtful; see the notes after them.", "structure": {"cell": {"a": 7.102, "b": 7.259, "c": 9.996}, "sites": [["Rb", "4e", 0, 0.25, 0.6143], ["Al", "4c", 0.25, 0.25, 0.25], ["V", "4a", 0, 0, 0], ["F", "4e", 0, 0.25, 0.2835], ["F", "4e", 0, 0.25, 0.9021], ["F", "16j", 0.2237, 0.075, 0.1249]], "relaxed_in": "r²SCAN+U (U = 1 eV on V)", "starting_structure": "a calculated one from the Alexandria database"}, "values": {"magnetic_order": "antiferromagnetic", "kind_of_order_is_decided_in_this_method": true, "net_moment_μB_per_formula_unit": 0.0, "site_moments_μB": {"V": [2.26, -2.26]}, "list_of_orders": [{"order": "spins opposed in all of the V–V pairs at 3.63 Å, half at 6.13 Å and all at 7.10 Å", "energy_meV_per_magnetic_atom": -2.0}, {"order": "spins opposed in all of the V–V pairs at 3.63 Å, none at 6.13 Å and none at 7.10 Å", "energy_meV_per_magnetic_atom": -2.0}, {"order": "the ground state's order (spins opposed in all of the V–V pairs at 3.63 Å, all at 6.13 Å and none at 7.10 Å)", "energy_meV_per_magnetic_atom": -1.9}, {"order": "spins opposed in half of the V–V pairs at 3.63 Å, half at 6.13 Å and all at 7.10 Å", "energy_meV_per_magnetic_atom": -1.0}, {"order": "parallel spins", "energy_meV_per_magnetic_atom": 0}]}, "ground_state": {"method": "r²SCAN+U", "program": "dft", "energy_above_hull_meV_per_atom": 0}, "notes_on_the_results": {"notes": ["By their coarse meshes of k-points, the list's energies can be several meV off.", "Spins are opposed in all of the V–V pairs at 3.63 Å. The spins form alternating (011) layers, 2.9 Å apart.", "This is the lowest state found from ten collinear starts. The list's distances and energies, per V, are from rougher runs with fewer k-points, on the structure relaxed from parallel spins. With the full k-points, and relaxed only where that promised a gain, this state lies 1.9 meV per V below parallel spins. Relaxing this order promised next to no gain, so its structure is the one to which the parallel start relaxed. The list leaves out further states, from −1.0 up."]}}